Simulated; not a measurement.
{"formula": "Ca3Al2P4", "space_group": "C2/c", "property": "a calculation that gave no result", "of": {"calculation": "a search for hops corrected by DFT", "settings": {"ion": "P", "by": "interstitial", "charge": 0, "directions": 1}}, "method": {"name": "a search for hops corrected by DFT, for the crystal as relaxed in r²SCAN", "program": "UPET 0.3.1, and the DFT code"}, "notes": ["The remaining notes are on the crystal's structure and ground state.", "The gap in r²SCAN is typically 20 to 30% too narrow, by our tests."], "structure": {"cell": {"a": 12.631, "b": 9.821, "c": 6.46, "beta": 90.39}, "sites": [["Ca", "4e", 0, 0.0986, 0.25], ["Ca", "8f", 0.1206, 0.3708, 0.972], ["Al", "8f", 0.2037, 0.124, 0.5892], ["P", "8f", 0.1136, 0.3281, 0.4765], ["P", "8f", 0.1558, 0.0859, 0.9359]], "relaxed_in": "r²SCAN", "starting_structure": "a calculated one from the Materials Project"}, "ground_state": {"method": "r²SCAN", "program": "dft", "energy_above_hull_meV_per_atom": 0, "magnetic_order": "none"}, "notes_on_the_results": {"notes": ["No barrier is given for interstitial P in a neutral cell, since DFT didn't settle the saddle in 10 steps from the learned potential's structure. The search ran in the learned potential PET-MAD, in a supercell of 72 atoms that repeats every 11.8 Å, with the crystal's lattice held. The supercell is neutral, but its interstitial may pass charge to the crystal's bands, and a real one may be charged. As the potential relaxes it in this supercell, without DFT, the interstitial can rest in several forms. Form A is at (0.03, 0.38, 0.29), with 4 Ca at 2.73 to 2.88 Å and 1 P at 2.21 Å. Form B, which is 0.07 eV higher, is a pair of P atoms 2.15 Å apart that share one P1 site. Form C, which is 0.40 eV higher, is at (0.07, 0.59, 0.16), with 3 Ca at 2.65 to 2.72 Å and 1 P at 2.13 Å. Form D, which is 0.60 eV higher, is at (0.16, 0.54, 0.14), with 2 Ca at 2.67 to 2.76 Å, 2 Al at 2.71 to 2.99 Å and 2 P at 2.22 to 2.34 Å. In r²SCAN, form A is the lowest, and form B is 0.45 eV higher. Energies are counted from the interstitial's lowest form, and the potential's values, in the same supercell, are in brackets. Those values, all of the potential's other figures below and the lengths of the hops come from structures that the potential relaxed and DFT didn't. The interstitial's hops calculated in r²SCAN are one from form A to form D, in which 2 atoms move, but not in step, by 1.76 and 1.70 Å, with its saddle at 1.86 eV (0.81); one from form A to form D, of 4.38 Å, at 2.20 eV (0.81). DFT's steps broke off before they had settled the saddle at 1.86 eV and the saddle at 2.20 eV, so each of those energies is only the last step's, and is no result. The potential's own energies, on structures that it relaxed and DFT didn't, give 0.81 eV in this supercell. DFT has no energy for the saddle that limits the path, so none of its figures counts as a value. For such a defect a potential can be much farther from DFT than for a simple ion in a salt. In the supercell the potential has 0.81 eV for the saddle that limits its own easiest path, and on the same structures, with no atom moved, a second potential, PET-OMat, has 0.86 eV."]}, "run_times": {"this_calculation": ["The learned potential PET-MAD, relaxations and nudged elastic bands for an interstitial's hops, then single points of the smaller cell in PET-OMat (73 atoms, at least 25 paths, minima and saddles relaxed again with 289 atoms): 2.2 h on 16 vCPUs (Intel Xeon).", "The learned potential PET-MAD, finite-difference Hessian to precondition DFT's steps, 4 runs (73 atoms): 43 to 45 s each on 4 vCPUs (Intel Xeon), summing to 3.0 min.", "r²SCAN single point, 28 runs (73 atoms, 1 k-point, spin-polarised): 12 to 34 s each on 16 vCPUs, summing to 11 min.", "Together these used 38 vCPU-hours."]}}